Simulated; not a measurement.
{"formula": "PbCuAsS3", "space_group": "Pmn2_1", "property": "an insulator's quasiparticle gap, as photoemission measures it", "method": {"name": "G₀W₀, starting from the crystal as relaxed in r²SCAN", "program": "dft", "settings": {"start": "PBE"}, "as_run": ["G₀W₀ from PBE, by the DFT code, on the structure that r²SCAN relaxed in the DFT code, with the screening's full dependence on frequency and without spin–orbit coupling or phonons."], "by_quantity": ["band gap, least direct gap: G₀W₀ from PBE"], "in_general": "One step of many-body perturbation theory corrects a starting functional's band edges for screened exchange and correlation. Excitons, phonons and spin–orbit coupling, which usually lower absorption edges, are left out. Started from r²SCAN it averaged 0.1 eV above 24 simple solids' measured gaps, and started from HSE06 0.3, scattering by 0.2. Those tests extrapolated the basis, where this calculation takes the DFT code's correction for it, and their errors needn't hold where compact d or f levels form a band edge. The DFT code calculates the quasiparticle levels. Our own scripts extrapolate them in k-points, apply the DFT code's correction for the incomplete basis, interpolate the corrections onto the crystal's denser bands, and for heavy atoms may estimate spin–orbit coupling from its effect in r²SCAN.", "caveats": ["One step of GW depends on its start. From PBE it usually leaves gaps too narrow, most with shallow filled d levels, or where it more than doubles PBE's gap."]}, "notes": ["G₀W₀ from PBE, by the DFT code, on the structure that r²SCAN relaxed in the DFT code, with the screening's full dependence on frequency and without spin–orbit coupling or phonons."], "caution": "Some of these results are doubtful; see the notes after them.", "structure": {"cell": {"a": 7.615, "b": 8.148, "c": 8.954}, "sites": [["Pb", "2a", 0, 0.0485, 0], ["Pb", "2a", 0, 0.419, 0.308], ["Cu", "4b", 0.239, 0.226, 0.7304], ["As", "2a", 0, -0.0002, 0.4667], ["As", "2a", 0, 0.5671, 0.8814], ["S", "2a", 0, 0.2472, 0.5828], ["S", "2a", 0, 0.7177, 0.1], ["S", "4b", 0.2249, 0.0467, 0.3039], ["S", "4b", 0.2279, 0.3953, 0.9373]], "relaxed_in": "r²SCAN", "starting_structure": "a measured one from the Crystallography Open Database"}, "values": {"band_gap_by_G₀W₀_from_PBE_in_eV": 1.74, "least_direct_gap_by_G₀W₀_from_PBE_in_eV": 1.74, "excess_of_the_least_direct_gap_over_the_band_gap_by_G₀W₀_from_PBE_in_eV": 0}, "notes_on_the_results": {"notes": ["Band gap by G₀W₀: 1.74 eV, direct, at Γ.", "In PBE, G₀W₀'s two edge states lie 0.82 eV apart. With bare exact exchange in place of PBE's exchange and correlation they would lie 9.5 eV apart, so screening takes back 7.7 eV. The quasiparticles' weights Z are 0.69 at the top and 0.78 at the bottom.", "Convergence: 8 k-points, with the screening and the empty bands cut off at 100 eV, give an unconverged 1.24 eV between the final edge states. Extrapolating the mesh, from 4 and 8 points, changes that by +0.02 eV. The DFT code's own correction for the incomplete basis, taken from two further runs on that finer mesh, one without it and one with it and with the program's own choice of bands and screening cutoff, changes those states' separation by +0.48 eV. The numerical error is about ±0.25 eV, mostly from the basis. That error's share from the basis isn't measured for this crystal, but is taken as 40% of the correction, and at least 0.25 eV.", "The compact d levels of Cu converge very slowly with the basis in GW, so where they form a band edge, the gap rests on the DFT code's correction for that basis, and may be off by a few tenths of an eV. Spin–orbit coupling narrows r²SCAN's gap by 0.42 eV."], "on_the_method": {"caveats": ["The compact d levels of Cu converge very slowly with the basis in GW, so where they form a band edge, the gap rests on the DFT code's correction for that basis, and may be off by a few tenths of an eV.", "The numerical error is about ±0.25 eV, mostly from the basis. That error's share from the basis isn't measured for this crystal, but is taken as 40% of the correction, and at least 0.25 eV."], "uncertainty_of_the_calculation": {"band gap": "0.25 eV"}}}, "run_times": {"this_calculation": ["G₀W₀@PBE quasiparticle energies with their ground state (24 atoms, 4 k-points, 1,394 bands, 100 eV screening cutoff): 15 min on 4 vCPUs (Intel Xeon).", "G₀W₀@PBE quasiparticle energies with their ground state (24 atoms, 8 k-points, 1,394 bands, 100 eV screening cutoff): 8.7 min on 16 vCPUs (AMD EPYC).", "G₀W₀@PBE quasiparticle energies without the basis correction, with their ground state (24 atoms, 8 k-points, 1,394 bands, 100 eV screening cutoff): 2.8 min on 16 vCPUs (Intel Xeon).", "G₀W₀@PBE quasiparticle energies with the basis correction, with their ground state (24 atoms, 8 k-points, 824 bands, 101 eV screening cutoff): 2.3 min on 16 vCPUs (Intel Xeon).", "r²SCAN single point with band energies, 2 runs (24 atoms, 3×3×3 k-mesh): 27 s (bands at 1 k-point) and 34 s (bands at 3 k-points) on 4 vCPUs (AMD EPYC).", "r²SCAN+SOC single point with band energies (24 atoms, 3×3×3 k-mesh, with a search for the band edges over many further k-points): 18 min on 16 vCPUs (AMD EPYC).", "Together these used 9.5 vCPU-hours."]}}